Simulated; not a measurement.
{"material": "amorphous ErYO₃ on GaN", "family": "amorphous insulators on GaN and silicon carbide", "design": {"channel": "GaN", "host": "Y", "guest": "Er", "share": 0.5, "nitrogen": 0}, "what": "one periodic stack of amorphous ErYO₃ and GaN(0001), with two interfaces", "formula": "Er21Ga120Y21H18N120O72", "method": "Quenched from the melt with the learned potential PET-MAD, and partly relaxed in r²SCAN (our DFT code) with the channel's inner planes held. The barriers use this stack's line-up, HSE06 edges for the channel, and dielectric-dependent PBE0 edges for the vibrating glass. The channel is two mirrored halves, whose backs are capped with hydrogen and face each other across a gap.", "check_against_measurements": {"summary": "Barriers for holes were compared with 18 photoemission values from three groups, mostly of simple oxides on GaN. A change of insulator within one group's values was 0.63 eV off, against 1.03 eV for predicting no change, but among the metal oxides alone it was hardly better than predicting no change. Barriers for electrons failed the same check (1.6 eV off, no better than no change), and oxynitrides, the interface's own dipole and the other properties are unchecked.", "properties": {"barrier for holes": {"bar": "missed, with an error in a change of 0.63 eV, where 0.5 was allowed and predicting no change gives 1.03", "least_change_taken_as_resolved": "0.65 eV"}}, "failed": {"barrier for electrons": "an error in a change of 1.63 eV, against a bar of 0.50 and 1.60 for predicting no change"}}, "known_limit": "Against 12 measured cases on GaN and SiC, ten of this method's conduction edges were within about 0.8 eV, as often high as low. MgO's was about 3 eV too low, and that of an oxide of Al and Ti 1.5 eV too high. So a change in the barrier for electrons between insulators was no better than predicting none. Where our DFT code holds a lanthanide's 4f shell in the core, it uses pslibrary's PAW files with an added f projector. That projector was set by agreement with VASP, so a repeat in VASP isn't wholly independent.", "caveats": ["The learned potential treated Er as Y. DFT has Er with its 4f shell in the core, so the edges leave out any 4f levels.", "By our own rule, a cell is partly crystallised if its cations' strongest Bragg peak is over half a perfect crystal's. Glassy ones have 0.15 to 0.4 of it, and some lie between.", "The hybrid's gaps of these glasses can miss those of real films by about 2 eV either way. Silica's is 9.9 eV against a measured 8.9 (Afanas'ev and Stesmans, 2000), and MgO's barriers on GaN are 2.3 eV for holes and 0.1 for electrons, against a measured 1.2 and 2.8 (Supardan and colleagues, 2019)."], "quench_ps": 13.8, "partly_crystallised": false, "strongest_bragg_peak_of_the_cations": 0.428, "barriers_ev": {"electrons": 1.229, "holes": 1.038}, "r2scan_gap_at_one_k_point_ev": 2.245, "largest_force_left_ev_angstrom": 0.039, "structure_from_learned_potential": {"lattice_angstrom": [[9.567, 5.524, 0.0], [-9.567, 5.524, 0.0], [0.0, 0.0, 47.125]], "sites_fractional": [["Ga", 0.005, 0.5093, 0.594], ["Ga", 0.1715, 0.8355, 0.5953], ["Ga", 0.0094, 0.0052, 0.5957], ["Ga", 0.1753, 0.3433, 0.5976], ["Ga", 0.3332, 0.6712, 0.5915], ["Ga", 0.3343, 0.169, 0.5869], ["Ga", 0.5078, 0.4999, 0.5938], ["Ga", 0.6611, 0.825, 0.5998], ["Ga", 0.5083, 0.0007, 0.5977], ["Ga", 0.6698, 0.3334, 0.5967], ["Ga", 0.833, 0.6648, 0.5996], ["Ga", 0.8408, 0.1672, 0.5989], ["N", 0.1678, 0.6728, 0.5792], ["N", 0.3409, 0.0036, 0.5822], ["N", 0.1699, 0.1745, 0.5807], ["N", 0.3401, 0.5029, 0.5814], ["N", 0.5054, 0.8376, 0.5817], ["N", 0.5049, 0.332, 0.5806], ["N", 0.6726, 0.6696, 0.5825], ["N", 0.8342, 0.997, 0.5851], ["N", 0.674, 0.1674, 0.5836], ["N", 0.8316, 0.5016, 0.5821], ["N", 0.0015, 0.8335, 0.5832], ["N", 0.0045, 0.3362, 0.5833], ["Ga", 0.1661, 0.6671, 0.539], ["Ga", 0.3345, 0.9979, 0.5397], ["Ga", 0.1648, 0.1678, 0.5392], ["Ga", 0.3337, 0.4995, 0.5402], ["Ga", 0.5021, 0.8346, 0.5405], ["Ga", 0.503, 0.3352, 0.539], ["Ga", 0.669, 0.6687, 0.5411], ["Ga", 0.8322, 0.9991, 0.542], ["Ga", 0.6682, 0.1669, 0.5415], ["Ga", 0.8328, 0.5011, 0.5409], ["Ga", 0.9991, 0.8321, 0.5413], ["Ga", 0.0001, 0.3332, 0.5413], ["N", 0.0, 0.5, 0.5267], ["N", 0.1667, 0.8333, 0.5267], ["N", 0.0, 0.0, 0.5267], ["N", 0.1667, 0.3333, 0.5267], ["N", 0.3333, 0.6667, 0.5267], ["N", 0.3333, 0.1667, 0.5267], ["N", 0.5, 0.5, 0.5267], ["N", 0.6667, 0.8333, 0.5267], ["N", 0.5, 0.0, 0.5267], ["N", 0.6667, 0.3333, 0.5267], ["N", 0.8333, 0.6667, 0.5267], ["N", 0.8333, 0.1667, 0.5267], ["Ga", 0.0, 0.5, 0.4852], ["Ga", 0.1667, 0.8333, 0.4852], ["Ga", 0.0, 0.0, 0.4852], ["Ga", 0.1667, 0.3333, 0.4852], ["Ga", 0.3333, 0.6667, 0.4852], ["Ga", 0.3333, 0.1667, 0.4852], ["Ga", 0.5, 0.5, 0.4852], ["Ga", 0.6667, 0.8333, 0.4852], ["Ga", 0.5, 0.0, 0.4852], ["Ga", 0.6667, 0.3333, 0.4852], ["Ga", 0.8333, 0.6667, 0.4852], ["Ga", 0.8333, 0.1667, 0.4852], ["N", 0.1667, 0.6667, 0.4716], ["N", 0.3333, 1.0, 0.4716], ["N", 0.1667, 0.1667, 0.4716], ["N", 0.3333, 0.5, 0.4716], ["N", 0.5, 0.8333, 0.4716], ["N", 0.5, 0.3333, 0.4716], ["N", 0.6667, 0.6667, 0.4716], ["N", 0.8333, 1.0, 0.4716], ["N", 0.6667, 0.1667, 0.4716], ["N", 0.8333, 0.5, 0.4716], ["N", 0.0, 0.8333, 0.4716], ["N", 1.0, 0.3333, 0.4716], ["Ga", 0.1667, 0.6667, 0.4301], ["Ga", 0.3333, 1.0, 0.4301], ["Ga", 0.1667, 0.1667, 0.4301], ["Ga", 0.3333, 0.5, 0.4301], ["Ga", 0.5, 0.8333, 0.4301], ["Ga", 0.5, 0.3333, 0.4301], ["Ga", 0.6667, 0.6667, 0.4301], ["Ga", 0.8333, 1.0, 0.4301], ["Ga", 0.6667, 0.1667, 0.4301], ["Ga", 0.8333, 0.5, 0.4301], ["Ga", 0.0, 0.8333, 0.4301], ["Ga", 1.0, 0.3333, 0.4301], ["N", 0.0, 0.5, 0.4165], ["N", 0.1667, 0.8333, 0.4165], ["N", 0.0, 0.0, 0.4165], ["N", 0.1667, 0.3333, 0.4165], ["N", 0.3333, 0.6667, 0.4165], ["N", 0.3333, 0.1667, 0.4165], ["N", 0.5, 0.5, 0.4165], ["N", 0.6667, 0.8333, 0.4165], ["N", 0.5, 0.0, 0.4165], ["N", 0.6667, 0.3333, 0.4165], ["N", 0.8333, 0.6667, 0.4165], ["N", 0.8333, 0.1667, 0.4165], ["Ga", 0.0, 0.5, 0.3749], ["Ga", 0.1667, 0.8333, 0.3749], ["Ga", 0.0, 0.0, 0.3749], ["Ga", 0.1667, 0.3333, 0.3749], ["Ga", 0.3333, 0.6667, 0.3749], ["Ga", 0.3333, 0.1667, 0.3749], ["Ga", 0.5, 0.5, 0.3749], ["Ga", 0.6667, 0.8333, 0.3749], ["Ga", 0.5, 0.0, 0.3749], ["Ga", 0.6667, 0.3333, 0.3749], ["Ga", 0.8333, 0.6667, 0.3749], ["Ga", 0.8333, 0.1667, 0.3749], ["N", 0.1667, 0.6667, 0.3614], ["N", 0.3333, 1.0, 0.3614], ["N", 0.1667, 0.1667, 0.3614], ["N", 0.3333, 0.5, 0.3614], ["N", 0.5, 0.8333, 0.3614], ["N", 0.5, 0.3333, 0.3614], ["N", 0.6667, 0.6667, 0.3614], ["N", 0.8333, 1.0, 0.3614], ["N", 0.6667, 0.1667, 0.3614], ["N", 0.8333, 0.5, 0.3614], ["N", 0.0, 0.8333, 0.3614], ["N", 1.0, 0.3333, 0.3614], ["H", 0.3333, 1.0, 0.3397], ["H", 0.1667, 0.1667, 0.3397], ["H", 0.3333, 0.5, 0.3397], ["H", 0.5, 0.8333, 0.3397], ["H", 0.6667, 0.6667, 0.3397], ["H", 0.6667, 0.1667, 0.3397], ["H", 0.8333, 0.5, 0.3397], ["H", 0.0, 0.8333, 0.3397], ["H", 1.0, 0.3333, 0.3397], ["Ga", 0.0002, 0.4964, 0.9978], ["Ga", 0.1597, 0.825, 1.0], ["Ga", 0.0072, 0.0015, 0.0007], ["Ga", 0.1634, 0.3306, 0.9966], ["Ga", 0.3272, 0.6677, 0.9974], ["Ga", 0.3356, 0.1742, 0.0001], ["Ga", 0.4994, 0.5, 0.9974], ["Ga", 0.666, 0.8361, 0.0076], ["Ga", 0.4914, 0.0043, 1.0], ["Ga", 0.6658, 0.3309, 0.9977], ["Ga", 0.8346, 0.6655, 0.0072], ["Ga", 0.833, 0.165, 0.9978], ["N", 0.1632, 0.6621, 0.0139], ["N", 0.3227, 0.9987, 0.0142], ["N", 0.1685, 0.172, 0.0142], ["N", 0.3331, 0.5019, 0.0113], ["N", 0.4968, 0.8342, 0.0126], ["N", 0.5054, 0.3394, 0.0134], ["N", 0.6659, 0.6669, 0.0132], ["N", 0.836, 0.0001, 0.0135], ["N", 0.666, 0.1652, 0.0128], ["N", 0.8331, 0.4976, 0.0131], ["N", 0.9979, 0.8319, 0.0153], ["N", 0.9981, 0.3303, 0.0127], ["Ga", 0.166, 0.6656, 0.0548], ["Ga", 0.3314, 0.0002, 0.055], ["Ga", 0.1682, 0.1691, 0.0549], ["Ga", 0.3323, 0.4995, 0.0534], ["Ga", 0.4965, 0.8331, 0.0554], ["Ga", 0.501, 0.3339, 0.0545], ["Ga", 0.6648, 0.6645, 0.0564], ["Ga", 0.8362, 0.003, 0.0556], ["Ga", 0.6671, 0.1667, 0.0543], ["Ga", 0.8337, 0.497, 0.0552], ["Ga", 0.002, 0.835, 0.0563], ["Ga", 0.0008, 0.3331, 0.054], ["N", 0.0, 0.5, 0.0687], ["N", 0.1667, 0.8333, 0.0687], ["N", 0.0, 0.0, 0.0687], ["N", 0.1667, 0.3333, 0.0687], ["N", 0.3333, 0.6667, 0.0687], ["N", 0.3333, 0.1667, 0.0687], ["N", 0.5, 0.5, 0.0687], ["N", 0.6667, 0.8333, 0.0687], ["N", 0.5, 0.0, 0.0687], ["N", 0.6667, 0.3333, 0.0687], ["N", 0.8333, 0.6667, 0.0687], ["N", 0.8333, 0.1667, 0.0687], ["Ga", 0.0, 0.5, 0.1102], ["Ga", 0.1667, 0.8333, 0.1102], ["Ga", 0.0, 0.0, 0.1102], ["Ga", 0.1667, 0.3333, 0.1102], ["Ga", 0.3333, 0.6667, 0.1102], ["Ga", 0.3333, 0.1667, 0.1102], ["Ga", 0.5, 0.5, 0.1102], ["Ga", 0.6667, 0.8333, 0.1102], ["Ga", 0.5, 0.0, 0.1102], ["Ga", 0.6667, 0.3333, 0.1102], ["Ga", 0.8333, 0.6667, 0.1102], ["Ga", 0.8333, 0.1667, 0.1102], ["N", 0.1667, 0.6667, 0.1238], ["N", 0.3333, 1.0, 0.1238], ["N", 0.1667, 0.1667, 0.1238], ["N", 0.3333, 0.5, 0.1238], ["N", 0.5, 0.8333, 0.1238], ["N", 0.5, 0.3333, 0.1238], ["N", 0.6667, 0.6667, 0.1238], ["N", 0.8333, 1.0, 0.1238], ["N", 0.6667, 0.1667, 0.1238], ["N", 0.8333, 0.5, 0.1238], ["N", 0.0, 0.8333, 0.1238], ["N", 1.0, 0.3333, 0.1238], ["Ga", 0.1667, 0.6667, 0.1653], ["Ga", 0.3333, 1.0, 0.1653], ["Ga", 0.1667, 0.1667, 0.1653], ["Ga", 0.3333, 0.5, 0.1653], ["Ga", 0.5, 0.8333, 0.1653], ["Ga", 0.5, 0.3333, 0.1653], ["Ga", 0.6667, 0.6667, 0.1653], ["Ga", 0.8333, 1.0, 0.1653], ["Ga", 0.6667, 0.1667, 0.1653], ["Ga", 0.8333, 0.5, 0.1653], ["Ga", 0.0, 0.8333, 0.1653], ["Ga", 1.0, 0.3333, 0.1653], ["N", 0.0, 0.5, 0.1789], ["N", 0.1667, 0.8333, 0.1789], ["N", 0.0, 0.0, 0.1789], ["N", 0.1667, 0.3333, 0.1789], ["N", 0.3333, 0.6667, 0.1789], ["N", 0.3333, 0.1667, 0.1789], ["N", 0.5, 0.5, 0.1789], ["N", 0.6667, 0.8333, 0.1789], ["N", 0.5, 0.0, 0.1789], ["N", 0.6667, 0.3333, 0.1789], ["N", 0.8333, 0.6667, 0.1789], ["N", 0.8333, 0.1667, 0.1789], ["Ga", 0.0, 0.5, 0.2205], ["Ga", 0.1667, 0.8333, 0.2205], ["Ga", 0.0, 0.0, 0.2205], ["Ga", 0.1667, 0.3333, 0.2205], ["Ga", 0.3333, 0.6667, 0.2205], ["Ga", 0.3333, 0.1667, 0.2205], ["Ga", 0.5, 0.5, 0.2205], ["Ga", 0.6667, 0.8333, 0.2205], ["Ga", 0.5, 0.0, 0.2205], ["Ga", 0.6667, 0.3333, 0.2205], ["Ga", 0.8333, 0.6667, 0.2205], ["Ga", 0.8333, 0.1667, 0.2205], ["N", 0.1667, 0.6667, 0.234], ["N", 0.3333, 1.0, 0.234], ["N", 0.1667, 0.1667, 0.234], ["N", 0.3333, 0.5, 0.234], ["N", 0.5, 0.8333, 0.234], ["N", 0.5, 0.3333, 0.234], ["N", 0.6667, 0.6667, 0.234], ["N", 0.8333, 1.0, 0.234], ["N", 0.6667, 0.1667, 0.234], ["N", 0.8333, 0.5, 0.234], ["N", 0.0, 0.8333, 0.234], ["N", 1.0, 0.3333, 0.234], ["H", 0.3333, 1.0, 0.2557], ["H", 0.1667, 0.1667, 0.2557], ["H", 0.3333, 0.5, 0.2557], ["H", 0.5, 0.8333, 0.2557], ["H", 0.6667, 0.6667, 0.2557], ["H", 0.6667, 0.1667, 0.2557], ["H", 0.8333, 0.5, 0.2557], ["H", 0.0, 0.8333, 0.2557], ["H", 1.0, 0.3333, 0.2557], ["O", 0.1926, 0.8598, 0.6342], ["O", 0.2943, 0.4782, 0.8453], ["O", 0.0051, 0.5409, 0.6317], ["O", 0.91, 0.6959, 0.7204], ["O", 0.3002, 0.6569, 0.629], ["Er", 0.046, 0.1784, 0.6628], ["O", 0.9626, 0.8628, 0.8087], ["Y", 0.5719, 0.4678, 0.7733], ["O", 0.6789, 0.3367, 0.9591], ["O", 0.1721, 0.9266, 0.8534], ["O", 0.3782, 0.4725, 0.7571], ["O", 0.2004, 0.8858, 0.6882], ["O", 0.205, 0.6687, 0.7299], ["Y", 0.0006, 0.9347, 0.8768], ["O", 0.6676, 0.3308, 0.6358], ["O", 0.7104, 0.6924, 0.7768], ["Y", 0.8011, 0.4879, 0.8688], ["Y", 0.6086, 0.4349, 0.6684], ["Y", 0.8261, 0.3053, 0.9316], ["O", 0.1978, 0.3543, 0.6366], ["O", 0.8607, 0.3085, 0.7392], ["O", 0.6703, 0.3226, 0.7798], ["O", 0.3583, 0.202, 0.9616], ["Y", 0.8901, 0.3594, 0.7966], ["O", 0.6577, 0.4972, 0.8308], ["Y", 0.7995, 0.8064, 0.7097], ["O", 0.1566, 0.0737, 0.9075], ["Y", 0.5, 0.9218, 0.9287], ["Er", 0.0644, 0.4085, 0.8669], ["O", 0.0978, 0.4259, 0.7743], ["Er", 0.7455, 0.0867, 0.8697], ["O", 0.2677, 0.7251, 0.8211], ["O", 0.5173, 0.4811, 0.632], ["O", 0.7592, 0.39, 0.6931], ["O", 0.6417, 0.1187, 0.907], ["O", 0.9903, 0.4802, 0.9593], ["Y", 0.9457, 0.7766, 0.7654], ["Er", 0.8651, 0.3645, 0.656], ["O", 0.513, 0.0012, 0.6372], ["O", 0.4408, 0.8221, 0.7652], ["O", 0.8176, 0.1118, 0.7788], ["Y", 0.1824, 0.6801, 0.6612], ["O", 0.5038, 0.7363, 0.9131], ["Er", 0.961, 0.5195, 0.721], ["Y", 0.2333, 0.3771, 0.8008], ["O", 0.6583, 0.8706, 0.8108], ["O", 0.1828, 0.8682, 0.7691], ["O", 0.399, 0.3118, 0.8063], ["O", 0.0244, 0.2754, 0.8258], ["Y", 0.9924, 0.2067, 0.7454], ["O", 0.6136, 0.8173, 0.7181], ["O", 0.8646, 0.1758, 0.6395], ["Er", 0.396, 0.5588, 0.6511], ["Y", 0.0013, 0.1192, 0.9326], ["Er", 0.3981, 0.6399, 0.723], ["O", 0.1216, 0.1655, 0.7807], ["O", 0.0435, 0.0026, 0.9637], ["Y", 0.6744, 0.6956, 0.9074], ["O", 0.5098, 0.0397, 0.7003], ["O", 0.1255, 0.237, 0.7079], ["O", 0.75, 0.2464, 0.8404], ["Er", 0.1197, 0.6456, 0.9298], ["O", 0.4103, 0.4283, 0.9038], ["O", 0.3887, 0.7311, 0.6815], ["O", 0.0733, 0.0398, 0.6331], ["O", 0.5804, 0.4103, 0.7302], ["O", 0.2223, 0.5637, 0.8987], ["O", 0.693, 0.5081, 0.9054], ["O", 0.5834, 0.6627, 0.8639], ["O", 0.979, 0.5147, 0.8393], ["Er", 0.3512, 0.3072, 0.718], ["O", 0.4465, 0.5105, 0.6933], ["Er", 0.2285, 0.9979, 0.9427], ["Y", 0.0622, 0.7376, 0.8291], ["O", 0.9449, 0.4822, 0.9002], ["Er", 0.9314, 0.0615, 0.81], ["Er", 0.738, 0.7327, 0.8283], ["O", 0.8505, 0.901, 0.9118], ["Y", 0.634, 0.2481, 0.7304], ["O", 0.8901, 0.7131, 0.8612], ["Er", 0.3284, 0.5111, 0.9348], ["Er", 0.6773, 0.8829, 0.7646], ["Y", 0.0111, 0.8533, 0.6572], ["Er", 0.4714, 0.8967, 0.8119], ["O", 0.4115, 0.0534, 0.8157], ["O", 0.6091, 0.7874, 0.6378], ["O", 0.1617, 0.3262, 0.9575], ["Y", 0.3732, 0.0224, 0.8709], ["O", 0.1181, 0.7909, 0.9621], ["O", 0.3755, 0.1321, 0.7442], ["O", 0.4167, 0.2441, 0.6792], ["O", 0.8888, 0.9426, 0.7458], ["O", 0.8359, 0.675, 0.6393], ["Y", 0.5221, 0.3537, 0.9323], ["Er", 0.4552, 0.4249, 0.8595], ["Er", 0.3144, 0.9098, 0.7278], ["O", 0.859, 0.9776, 0.8523], ["O", 0.8386, 0.1459, 0.9592], ["Er", 0.1948, 0.6591, 0.7758], ["O", 0.9049, 0.9554, 0.6791], ["O", 0.4472, 0.0006, 0.9633], ["Y", 0.5765, 0.265, 0.8225], ["O", 0.4929, 0.2491, 0.8676], ["O", 0.3014, 0.8864, 0.9102], ["O", 0.9723, 0.598, 0.7818], ["O", 0.9391, 0.2246, 0.8962], ["O", 0.503, 0.9202, 0.8602], ["Er", 0.5881, 0.9114, 0.6704], ["Y", 0.3789, 0.0489, 0.6627], ["Er", 0.3989, 0.6887, 0.8698], ["O", 0.5202, 0.5244, 0.9584], ["O", 0.3127, 0.6772, 0.9586], ["O", 0.0481, 0.4827, 0.6844], ["Er", 0.2732, 0.0867, 0.7854]]}, "structure_after_r2scan": {"lattice_angstrom": [[9.567, 5.524, 0.0], [-9.567, 5.524, 0.0], [0.0, 0.0, 47.125]], "sites_fractional": [["Ga", 0.0018, 0.5069, 0.594], ["Ga", 0.1692, 0.835, 0.5955], ["Ga", 0.0059, 0.0039, 0.5957], ["Ga", 0.172, 0.3405, 0.5977], ["Ga", 0.3305, 0.6692, 0.5924], ["Ga", 0.3328, 0.1686, 0.5876], ["Ga", 0.5064, 0.4997, 0.595], ["Ga", 0.6575, 0.8229, 0.6004], ["Ga", 0.5062, 0.9991, 0.5984], ["Ga", 0.6669, 0.3329, 0.597], ["Ga", 0.8327, 0.6654, 0.5989], ["Ga", 0.8387, 0.1667, 0.5988], ["N", 0.1655, 0.6715, 0.5796], ["N", 0.3397, 0.0031, 0.5826], ["N", 0.168, 0.173, 0.5809], ["N", 0.3382, 0.5015, 0.5819], ["N", 0.5023, 0.8357, 0.5821], ["N", 0.5028, 0.3324, 0.581], ["N", 0.67, 0.6685, 0.5827], ["N", 0.8311, 0.9959, 0.5851], ["N", 0.6714, 0.1665, 0.5839], ["N", 0.8293, 0.5003, 0.582], ["N", 0.0011, 0.8344, 0.5828], ["N", 0.0027, 0.335, 0.5831], ["Ga", 0.166, 0.667, 0.5393], ["Ga", 0.3346, 0.998, 0.5401], ["Ga", 0.1647, 0.1678, 0.5395], ["Ga", 0.3337, 0.4994, 0.5406], ["Ga", 0.5017, 0.8344, 0.5409], ["Ga", 0.5028, 0.3354, 0.5394], ["Ga", 0.6683, 0.6684, 0.5414], ["Ga", 0.8315, 0.9988, 0.5422], ["Ga", 0.6677, 0.1666, 0.5418], ["Ga", 0.8324, 0.5009, 0.5409], ["Ga", 0.9991, 0.8323, 0.5412], ["Ga", 1.0, 0.3331, 0.5413], ["N", 0.0, 0.5, 0.5267], ["N", 0.1667, 0.8333, 0.5267], ["N", 0.0, 0.0, 0.5267], ["N", 0.1667, 0.3333, 0.5267], ["N", 0.3333, 0.6667, 0.5267], ["N", 0.3333, 0.1667, 0.5267], ["N", 0.5, 0.5, 0.5267], ["N", 0.6667, 0.8333, 0.5267], ["N", 0.5, 0.0, 0.5267], ["N", 0.6667, 0.3333, 0.5267], ["N", 0.8333, 0.6667, 0.5267], ["N", 0.8333, 0.1667, 0.5267], ["Ga", 0.0, 0.5, 0.4852], ["Ga", 0.1667, 0.8333, 0.4852], ["Ga", 0.0, 0.0, 0.4852], ["Ga", 0.1667, 0.3333, 0.4852], ["Ga", 0.3333, 0.6667, 0.4852], ["Ga", 0.3333, 0.1667, 0.4852], ["Ga", 0.5, 0.5, 0.4852], ["Ga", 0.6667, 0.8333, 0.4852], ["Ga", 0.5, 0.0, 0.4852], ["Ga", 0.6667, 0.3333, 0.4852], ["Ga", 0.8333, 0.6667, 0.4852], ["Ga", 0.8333, 0.1667, 0.4852], ["N", 0.1667, 0.6667, 0.4716], ["N", 0.3333, 1.0, 0.4716], ["N", 0.1667, 0.1667, 0.4716], ["N", 0.3333, 0.5, 0.4716], ["N", 0.5, 0.8333, 0.4716], ["N", 0.5, 0.3333, 0.4716], ["N", 0.6667, 0.6667, 0.4716], ["N", 0.8333, 1.0, 0.4716], ["N", 0.6667, 0.1667, 0.4716], ["N", 0.8333, 0.5, 0.4716], ["N", 0.0, 0.8333, 0.4716], ["N", 1.0, 0.3333, 0.4716], ["Ga", 0.1667, 0.6667, 0.4301], ["Ga", 0.3333, 1.0, 0.4301], ["Ga", 0.1667, 0.1667, 0.4301], ["Ga", 0.3333, 0.5, 0.4301], ["Ga", 0.5, 0.8333, 0.4301], ["Ga", 0.5, 0.3333, 0.4301], ["Ga", 0.6667, 0.6667, 0.4301], ["Ga", 0.8333, 1.0, 0.4301], ["Ga", 0.6667, 0.1667, 0.4301], ["Ga", 0.8333, 0.5, 0.4301], ["Ga", 0.0, 0.8333, 0.4301], ["Ga", 1.0, 0.3333, 0.4301], ["N", 0.0, 0.5, 0.4165], ["N", 0.1667, 0.8333, 0.4165], ["N", 0.0, 0.0, 0.4165], ["N", 0.1667, 0.3333, 0.4165], ["N", 0.3333, 0.6667, 0.4165], ["N", 0.3333, 0.1667, 0.4165], ["N", 0.5, 0.5, 0.4165], ["N", 0.6667, 0.8333, 0.4165], ["N", 0.5, 0.0, 0.4165], ["N", 0.6667, 0.3333, 0.4165], ["N", 0.8333, 0.6667, 0.4165], ["N", 0.8333, 0.1667, 0.4165], ["Ga", 0.0, 0.5, 0.3749], ["Ga", 0.1667, 0.8333, 0.3749], ["Ga", 0.0, 0.0, 0.3749], ["Ga", 0.1667, 0.3333, 0.3749], ["Ga", 0.3333, 0.6667, 0.3749], ["Ga", 0.3333, 0.1667, 0.3749], ["Ga", 0.5, 0.5, 0.3749], ["Ga", 0.6667, 0.8333, 0.3749], ["Ga", 0.5, 0.0, 0.3749], ["Ga", 0.6667, 0.3333, 0.3749], ["Ga", 0.8333, 0.6667, 0.3749], ["Ga", 0.8333, 0.1667, 0.3749], ["N", 0.1667, 0.6667, 0.3614], ["N", 0.3333, 1.0, 0.3614], ["N", 0.1667, 0.1667, 0.3614], ["N", 0.3333, 0.5, 0.3614], ["N", 0.5, 0.8333, 0.3614], ["N", 0.5, 0.3333, 0.3614], ["N", 0.6667, 0.6667, 0.3614], ["N", 0.8333, 1.0, 0.3614], ["N", 0.6667, 0.1667, 0.3614], ["N", 0.8333, 0.5, 0.3614], ["N", 0.0, 0.8333, 0.3614], ["N", 1.0, 0.3333, 0.3614], ["H", 0.3333, 1.0, 0.3397], ["H", 0.1667, 0.1667, 0.3397], ["H", 0.3333, 0.5, 0.3397], ["H", 0.5, 0.8333, 0.3397], ["H", 0.6667, 0.6667, 0.3397], ["H", 0.6667, 0.1667, 0.3397], ["H", 0.8333, 0.5, 0.3397], ["H", 0.0, 0.8333, 0.3397], ["H", 1.0, 0.3333, 0.3397], ["Ga", 0.9976, 0.4934, 0.9975], ["Ga", 0.1584, 0.8221, 0.9993], ["Ga", 0.005, 0.9989, 0.0003], ["Ga", 0.161, 0.3272, 0.9959], ["Ga", 0.3244, 0.664, 0.9968], ["Ga", 0.3325, 0.1684, 0.9993], ["Ga", 0.4961, 0.4972, 0.9973], ["Ga", 0.665, 0.8342, 0.007], ["Ga", 0.4906, 0.001, 0.9995], ["Ga", 0.6637, 0.3287, 0.9976], ["Ga", 0.8344, 0.6643, 0.0066], ["Ga", 0.831, 0.1628, 0.9975], ["N", 0.1613, 0.6595, 0.0135], ["N", 0.3219, 0.9955, 0.0139], ["N", 0.1671, 0.1691, 0.0137], ["N", 0.3304, 0.4989, 0.0111], ["N", 0.4949, 0.8306, 0.0124], ["N", 0.5016, 0.3355, 0.0128], ["N", 0.6644, 0.6644, 0.0128], ["N", 0.8348, 0.9985, 0.0134], ["N", 0.6644, 0.1632, 0.0126], ["N", 0.8312, 0.4956, 0.0129], ["N", 0.9978, 0.8305, 0.015], ["N", 0.9968, 0.328, 0.0125], ["Ga", 0.1657, 0.6654, 0.0545], ["Ga", 0.3311, 0.9998, 0.0547], ["Ga", 0.1681, 0.1689, 0.0545], ["Ga", 0.3316, 0.4991, 0.0532], ["Ga", 0.4962, 0.8328, 0.0551], ["Ga", 0.5002, 0.3332, 0.0542], ["Ga", 0.6647, 0.6643, 0.0561], ["Ga", 0.836, 0.0028, 0.0554], ["Ga", 0.6668, 0.1664, 0.0541], ["Ga", 0.8335, 0.4968, 0.055], ["Ga", 0.002, 0.8349, 0.056], ["Ga", 0.0006, 0.3327, 0.0538], ["N", 0.0, 0.5, 0.0687], ["N", 0.1667, 0.8333, 0.0687], ["N", 0.0, 0.0, 0.0687], ["N", 0.1667, 0.3333, 0.0687], ["N", 0.3333, 0.6667, 0.0687], ["N", 0.3333, 0.1667, 0.0687], ["N", 0.5, 0.5, 0.0687], ["N", 0.6667, 0.8333, 0.0687], ["N", 0.5, 0.0, 0.0687], ["N", 0.6667, 0.3333, 0.0687], ["N", 0.8333, 0.6667, 0.0687], ["N", 0.8333, 0.1667, 0.0687], ["Ga", 0.0, 0.5, 0.1102], ["Ga", 0.1667, 0.8333, 0.1102], ["Ga", 0.0, 0.0, 0.1102], ["Ga", 0.1667, 0.3333, 0.1102], ["Ga", 0.3333, 0.6667, 0.1102], ["Ga", 0.3333, 0.1667, 0.1102], ["Ga", 0.5, 0.5, 0.1102], ["Ga", 0.6667, 0.8333, 0.1102], ["Ga", 0.5, 0.0, 0.1102], ["Ga", 0.6667, 0.3333, 0.1102], ["Ga", 0.8333, 0.6667, 0.1102], ["Ga", 0.8333, 0.1667, 0.1102], ["N", 0.1667, 0.6667, 0.1238], ["N", 0.3333, 1.0, 0.1238], ["N", 0.1667, 0.1667, 0.1238], ["N", 0.3333, 0.5, 0.1238], ["N", 0.5, 0.8333, 0.1238], ["N", 0.5, 0.3333, 0.1238], ["N", 0.6667, 0.6667, 0.1238], ["N", 0.8333, 1.0, 0.1238], ["N", 0.6667, 0.1667, 0.1238], ["N", 0.8333, 0.5, 0.1238], ["N", 0.0, 0.8333, 0.1238], ["N", 1.0, 0.3333, 0.1238], ["Ga", 0.1667, 0.6667, 0.1653], ["Ga", 0.3333, 1.0, 0.1653], ["Ga", 0.1667, 0.1667, 0.1653], ["Ga", 0.3333, 0.5, 0.1653], ["Ga", 0.5, 0.8333, 0.1653], ["Ga", 0.5, 0.3333, 0.1653], ["Ga", 0.6667, 0.6667, 0.1653], ["Ga", 0.8333, 1.0, 0.1653], ["Ga", 0.6667, 0.1667, 0.1653], ["Ga", 0.8333, 0.5, 0.1653], ["Ga", 0.0, 0.8333, 0.1653], ["Ga", 1.0, 0.3333, 0.1653], ["N", 0.0, 0.5, 0.1789], ["N", 0.1667, 0.8333, 0.1789], ["N", 0.0, 0.0, 0.1789], ["N", 0.1667, 0.3333, 0.1789], ["N", 0.3333, 0.6667, 0.1789], ["N", 0.3333, 0.1667, 0.1789], ["N", 0.5, 0.5, 0.1789], ["N", 0.6667, 0.8333, 0.1789], ["N", 0.5, 0.0, 0.1789], ["N", 0.6667, 0.3333, 0.1789], ["N", 0.8333, 0.6667, 0.1789], ["N", 0.8333, 0.1667, 0.1789], ["Ga", 0.0, 0.5, 0.2205], ["Ga", 0.1667, 0.8333, 0.2205], ["Ga", 0.0, 0.0, 0.2205], ["Ga", 0.1667, 0.3333, 0.2205], ["Ga", 0.3333, 0.6667, 0.2205], ["Ga", 0.3333, 0.1667, 0.2205], ["Ga", 0.5, 0.5, 0.2205], ["Ga", 0.6667, 0.8333, 0.2205], ["Ga", 0.5, 0.0, 0.2205], ["Ga", 0.6667, 0.3333, 0.2205], ["Ga", 0.8333, 0.6667, 0.2205], ["Ga", 0.8333, 0.1667, 0.2205], ["N", 0.1667, 0.6667, 0.234], ["N", 0.3333, 1.0, 0.234], ["N", 0.1667, 0.1667, 0.234], ["N", 0.3333, 0.5, 0.234], ["N", 0.5, 0.8333, 0.234], ["N", 0.5, 0.3333, 0.234], ["N", 0.6667, 0.6667, 0.234], ["N", 0.8333, 1.0, 0.234], ["N", 0.6667, 0.1667, 0.234], ["N", 0.8333, 0.5, 0.234], ["N", 0.0, 0.8333, 0.234], ["N", 1.0, 0.3333, 0.234], ["H", 0.3333, 1.0, 0.2557], ["H", 0.1667, 0.1667, 0.2557], ["H", 0.3333, 0.5, 0.2557], ["H", 0.5, 0.8333, 0.2557], ["H", 0.6667, 0.6667, 0.2557], ["H", 0.6667, 0.1667, 0.2557], ["H", 0.8333, 0.5, 0.2557], ["H", 0.0, 0.8333, 0.2557], ["H", 1.0, 0.3333, 0.2557], ["O", 0.1863, 0.8567, 0.6343], ["O", 0.2766, 0.4602, 0.8462], ["O", 0.9939, 0.5317, 0.6317], ["O", 0.8895, 0.6768, 0.7209], ["O", 0.292, 0.6497, 0.6295], ["Er", 0.0329, 0.1725, 0.663], ["O", 0.9394, 0.848, 0.8088], ["Y", 0.5495, 0.45, 0.7719], ["O", 0.6709, 0.3314, 0.959], ["O", 0.1514, 0.911, 0.8527], ["O", 0.3579, 0.4532, 0.7552], ["O", 0.1868, 0.8709, 0.6887], ["O", 0.1881, 0.6547, 0.7299], ["Y", 0.9802, 0.9217, 0.8756], ["O", 0.6581, 0.3279, 0.636], ["O", 0.6895, 0.6735, 0.7772], ["Y", 0.7865, 0.4723, 0.8684], ["Y", 0.5861, 0.4168, 0.6707], ["Y", 0.8152, 0.297, 0.9313], ["O", 0.1891, 0.3466, 0.6369], ["O", 0.8475, 0.2953, 0.7382], ["O", 0.6543, 0.3105, 0.7791], ["O", 0.3467, 0.183, 0.9606], ["Y", 0.8779, 0.3521, 0.7985], ["O", 0.6373, 0.4803, 0.8313], ["Y", 0.7861, 0.7946, 0.7092], ["O", 0.1368, 0.0594, 0.9068], ["Y", 0.4854, 0.9093, 0.927], ["Er", 0.0516, 0.397, 0.8676], ["O", 0.0814, 0.4145, 0.7754], ["Er", 0.7306, 0.0776, 0.8691], ["O", 0.2503, 0.7111, 0.8201], ["O", 0.5096, 0.4797, 0.6334], ["O", 0.744, 0.3756, 0.6933], ["O", 0.6317, 0.1083, 0.9063], ["O", 0.9829, 0.4731, 0.9591], ["Y", 0.9254, 0.7599, 0.7657], ["Er", 0.8512, 0.3583, 0.6558], ["O", 0.5057, 0.9924, 0.638], ["O", 0.4228, 0.804, 0.7653], ["O", 0.7974, 0.0892, 0.7781], ["Y", 0.1684, 0.6701, 0.6613], ["O", 0.4911, 0.7228, 0.9121], ["Er", 0.9435, 0.5041, 0.7204], ["Y", 0.2118, 0.359, 0.8016], ["O", 0.6353, 0.8481, 0.8103], ["O", 0.164, 0.8536, 0.7685], ["O", 0.3796, 0.2941, 0.8047], ["O", 0.0029, 0.2575, 0.8264], ["Y", 0.9746, 0.1926, 0.7457], ["O", 0.5958, 0.7978, 0.7181], ["O", 0.8628, 0.1797, 0.6392], ["Er", 0.3777, 0.5431, 0.6519], ["Y", 0.9865, 0.1074, 0.9316], ["Er", 0.3807, 0.6253, 0.7232], ["O", 0.1004, 0.1477, 0.7816], ["O", 0.033, 0.9938, 0.963], ["Y", 0.6607, 0.6797, 0.9061], ["O", 0.491, 0.0214, 0.7013], ["O", 0.1081, 0.2247, 0.708], ["O", 0.7302, 0.2353, 0.841], ["Er", 0.1129, 0.6344, 0.93], ["O", 0.404, 0.4226, 0.9036], ["O", 0.3726, 0.714, 0.6818], ["O", 0.0627, 0.0387, 0.6334], ["O", 0.5594, 0.3918, 0.7286], ["O", 0.2116, 0.5511, 0.8989], ["O", 0.6796, 0.4909, 0.9049], ["O", 0.5654, 0.6457, 0.8629], ["O", 0.9656, 0.4993, 0.8398], ["Er", 0.3295, 0.2917, 0.7181], ["O", 0.4226, 0.4923, 0.6937], ["Er", 0.2101, 0.9862, 0.9412], ["Y", 0.0436, 0.7219, 0.8286], ["O", 0.9368, 0.4728, 0.8999], ["Er", 0.9095, 0.0445, 0.8098], ["Er", 0.7183, 0.7154, 0.8276], ["O", 0.835, 0.887, 0.9115], ["Y", 0.6191, 0.2335, 0.731], ["O", 0.8687, 0.6978, 0.8607], ["Er", 0.3211, 0.5034, 0.9342], ["Er", 0.6586, 0.8619, 0.7649], ["Y", 0.0056, 0.8545, 0.6577], ["Er", 0.4527, 0.8788, 0.8116], ["O", 0.3934, 0.0358, 0.8142], ["O", 0.6018, 0.7838, 0.6382], ["O", 0.1581, 0.3201, 0.9568], ["Y", 0.3535, 0.0046, 0.8694], ["O", 0.1127, 0.7836, 0.9616], ["O", 0.352, 0.1165, 0.7441], ["O", 0.3926, 0.2268, 0.679], ["O", 0.8687, 0.9216, 0.7461], ["O", 0.8395, 0.683, 0.6378], ["Y", 0.5102, 0.3435, 0.9326], ["Er", 0.4399, 0.4113, 0.8596], ["Er", 0.2955, 0.8953, 0.7284], ["O", 0.8348, 0.9617, 0.8518], ["O", 0.8329, 0.1416, 0.959], ["Er", 0.1777, 0.6465, 0.7754], ["O", 0.8954, 0.9518, 0.6797], ["O", 0.447, 0.9894, 0.9628], ["Y", 0.5554, 0.25, 0.8216], ["O", 0.4642, 0.2293, 0.866], ["O", 0.2848, 0.8755, 0.91], ["O", 0.9592, 0.5873, 0.7837], ["O", 0.9246, 0.212, 0.8949], ["O", 0.4857, 0.9025, 0.8596], ["Er", 0.5676, 0.892, 0.6713], ["Y", 0.3677, 0.0349, 0.6638], ["Er", 0.3871, 0.673, 0.8697], ["O", 0.5082, 0.5142, 0.9582], ["O", 0.3028, 0.6658, 0.9579], ["O", 0.0307, 0.4729, 0.684], ["Er", 0.2538, 0.0708, 0.7849]]}, "definitions": "The barrier for holes is the channel's valence edge less the insulator's, and that for electrons is the insulator's conduction edge less the channel's. By our own rule, the glass's valence edge passes over one filled level for every 20 anions, which in oxides usually puts it 0.2 to 0.7 eV under the highest, and with nitrogen can put it further. Its conduction edge passes over up to as many empty levels that are spread over fewer than ten atoms.", "run_times": ["r²SCAN and HSE06 on the channel's crystal in our DFT code (4 atoms): 11 s on 16 vCPUs (Intel Xeon).", "melt, quench and vibrations of the glass with PET-MAD, 6 runs (100 atoms): 722 to 1,623 s each on 4 vCPUs (Intel Xeon).", "r²SCAN relaxation of the glass in our DFT code, 6 runs (100 atoms): 269 to 690 s each on 16 vCPUs (Intel Xeon).", "levels of the glass in our DFT code, once with HSE06 and twice with dielectric-dependent PBE0, 6 runs (100 atoms): 216 to 736 s each on 16 vCPUs (AMD EPYC, Intel Xeon).", "melt and quench of the insulator on the channel with PET-MAD, 10 runs (282 atoms): 687 to 2,097 s each on 16 vCPUs (AMD EPYC, Intel Xeon).", "r²SCAN relaxation of the stack in our DFT code, 10 runs (372 atoms): 693 to 1,261 s each on 16 vCPUs (Intel Xeon)."]}